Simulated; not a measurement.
{"film": "Ru", "face": "Ru(10-11)", "precursor": "Ru(PhEt)(chd)", "co_reactants": ["HCOOH"], "abbreviations": {"PhEt": "ethylbenzene, C8H10", "chd": "1,3-cyclohexadiene, C6H8", "C6H6": "benzene, C6H6"}, "about": "A calculated cycle of thermal atomic layer deposition (ALD), in growth on one face of the film itself, so it says nothing of nucleation on another material. Its values are calculated, and use a measurement only where they say so. The precursor and the process may never have been tried, and volatility wasn't calculated. * marks an adsorbed species, (g) a gas and (s) a solid. Formulas show which atoms are joined, and no multiple bonds.", "caveat": "In rev-vdW-DF2's tests of this slab with Cl, CO and an adatom, a finer k-mesh than the energies' moved an energy of adsorption by up to 0.02 eV (1.0%), a wider cell (where the site was the same) by 0.008 eV (0.4%), and more held layers by 0.09 eV (4.8%), where the percentages are of those energies' mean size.", "series": ["Thermal ALD on Ru(10-11) with HCOOH, in which the metal's precursor changes", "Thermal ALD on Ru(10-11) from Ru(PhEt)(chd), in which the co-reactant changes", "Thermal ALD from Ru(PhEt)(chd) and HCOOH, in which the film or its face changes"], "conditions": "Ru(PhEt)(chd) at 10 Pa for 2 s, then HCOOH at 100 Pa for 10 s, each followed by 5 s in vacuum.", "method": {"slab": "The slab was cut from the crystal at rev-vdW-DF2's lattice (a = 2.711, c = 4.276 Å), and is 6.5 Å thick, with its lowest 50% of atoms held. In rev-vdW-DF2 its surface energy is 10% above that of the lowest face that was tried, (0001).", "dft": "Plane-wave PAW DFT in our DFT code. Each adsorbed fragment and each step was calculated alone on a slab about 11 to 14 Å wide. Learned potentials proposed poses and paths, and rev-vdW-DF2 gave the structures and the adsorbates' harmonic vibrations. r²SCAN+rVV10, optB88-vdW and RPBE are single points on those. optB88-vdW is close kin to rev-vdW-DF2, so their agreement shows little. RPBE has no dispersion, and can leave a molecule unbound on those structures, which acts as a false barrier to its landing, so its kinetics means little for bulky precursors.", "network": "The steps were listed by rule: the loss of each ligand, the scissions of small fragments, chosen transfers of H and of ligands, and the ways to volatile products. A step outside that list may be faster. A metal complex or silane that any of our cycles doses is taken only in the pose in which it lands, even where a step makes it on the face. Some have a form that is lower by 0.2 to about 2 eV, so such a step can be far too slow. A larger ligand breaks down only by the one or two routes that a rough search with the learned potential PET-MAD found easiest, and takes H in one order. That choice matters: for one Ru precursor, adding other cycles' carbon fragments cut the growth 7 to 600 times, and the precursor's own deposition thousands of times.", "rates": "Harmonic transition-state theory, on the adsorbates' own modes less a saddle's lowest, with those under 50 cm⁻¹ raised to that, and ideal gases with their full entropy. There's no tunnelling, and equivalent paths count once. Diffusion and a molecule's landing in its adsorbed state are assumed to have no barrier. An atom joins or leaves a solid, with no barrier, as a bare adatom. On a flat face a lone one usually lies well above the solid, so the last ligand may leave more easily at a real step or island. A metal atom can also do so with one of the face's O, as at a kink, and in a further run with one halogen. Either can give etching, which may or may not be real. Where DFT's layers of a compound film's own elements, or of Al or Zn, gather into islands, atoms also pass straight between those and the solids, which can speed etching as well as growth, though a step's values are a lone adatom's. Other atoms first have to leave theirs.", "simulation": "Our own mean-field rate equations, with 15 sites a nm² and nothing fitted to measurements, ran from the clean face for up to 100 cycles. Residues can go on building up for thousands, so even a growth that isn't marked as still changing may later fall, or stop. By-products never return, one with a metal, Si or B but no C or H leaves no faster than its vapour pressure in that functional allows (where it isn't also a reactant, and the calculated solids and 100 Pa of O2 can make it up; RPBE's is often many powers of ten above the others', and can give false etching), and the face keeps its structure. In a cycle, residues stay on top and block the face, and a solid that their chemical potentials favour is only noted. The precursor was also run by itself, on the steps that all its cycles on this face share, and once more with its metal's carbides, nitrides, oxides and phosphides free to grow and one atomic layer of the film within reach. Any carbon of its own can also become graphite, with no barrier, in a third such run, and in no other. In those three its own O, and its N except on a nitride, are crowded as its other fragments are. No other solid has a surface of its own, so the model can miss the growth of an oxide that ends a real window. The cycles ended sooner only where they repeated exactly, or were very slow to integrate. Any others are marked as still changing if their deposit varied by over 5% plus 0.005 atoms a nm² in the last 30, unless they swing. A swing's mean can depend on the time steps. Bare foreign adatoms that are under 1e-20 a site name no solid, unless the face also holds islands of them, or bare carbon chains.", "crowding": "A fragment's binding weakens as in DFT's layers of it, or of one with the same two or more atoms other than H, and steeply beyond the densest, which a small cell can make too sharp for a large ligand. Any other, and NH3, is raised by the layer's spreading pressure times its van der Waals footprint, and if it's volatile by at most its binding. Any attraction in DFT's layers is left out, unless single atoms gather into islands. A gas with a calculated vapour pressure counts as volatile above 1e-4 Pa, a sharp switch that can itself start or stop the growth. Only this cycle's own layers lend their curves, so another cycle on this face may crowd the same fragment differently. A molecule that may lie on top of the layer takes almost no room, so one that evaporates slowly can pile up past a layer. A metal complex's saddle is raised as its reactants are, and any other by the mean of its two sides. There are no hydrogen bonds between unlike species, so NH3 and H2O are hindered too much. In 5678 of our rev-vdW-DF2 calculations of a fragment or a saddle in a layer of another, made after this rule was chosen, the mean rise was 0.52 eV, and 0.80 eV by this rule, whose mean error was 0.50 eV (77% of the rises' mean size). 40% of those layers were of O, CO, Cl or F, and 75% on pure metals. A full layer can jam, since a step's products need their whole size in it, which can give a false lack of growth. Growth can be very sensitive to those sizes: making one residue 7% smaller cut one cycle's a hundredfold, and giving fragments that differ only in H their own sizes, in place of one, moved some onsets by over 200 K, in several functionals alike. The model also assumes that H crowds only H, that bare metal atoms crowd only each other, that a co-reactant's own O, N, halogen, Si, B, Al or Zn species crowd only each other (but for O beside a halide or oxide precursor), and that all the rest crowd each other. In DFT's layers those groups do crowd each other. The assumption stands in for a real layer's defects and for reactions on top of it, so the groups' amounts can add up to more than a real face holds. One further run has a single group. Where a layer was calculated in two cells, and its lone fragment binds more strongly in the wider one than in the narrower, that gain is left out, as is any smaller repulsion."}, "checks_against_measurements": ["This model missed our pass mark against published processes (70% of each outcome right, and temperatures within 50 K, better than guessing their median and 75% in order). So did an earlier version, whose cases guided its changes. It ran at its own doses, on flat faces, and is fitted to no case, but wasn't built blind to any. Growth counted, self-limited or not, at any temperature that the paper tried, unless one foreign solid stayed favoured. The figures are rev-vdW-DF2's. Its new cases are too few for a pass. Of 6 processes that grew the metal, it grew it in 3, but all of those are just old cases with one more dose. In 6 that grew an oxide or a nitride, it grew no metal, but nothing else either. For 7 precursors, its temperatures of decomposition were a mean 219 K from the published ones (42% of the absolute temperature; +162 K with its sign), or 120 K (23%; +40 K) if their carbon can become graphite, against 85 K for guessing their median. Many of the published ones are only upper bounds, and one is disputed. On the old cases, which are no test of the changes, it grew the metal in 19 of the 24 that did (RPBE in 4, and rev-vdW-DF2 in 2 if every adsorbate crowds every other), and wrongly in 3 of the 11 that didn't. It was off by 78 K (16%; +58 K) in 18 lowest reported temperatures of growth, against 47 K for guessing, and by 267 K (50%; +255 K) in 8 of decomposition, or 126 K (24%; +37 K) with graphite, against 86 K. Temperatures outside 50 to 650 °C count as those ends, and without graphite 9 of the 15 precursors didn't decompose below 650 °C. Most of the processes that grew the metal burn the ligands of Ru, Rh or Ir, and none confirms the model's growth from a chloride, or of a silicide or an aluminide.", "The model also missed our pass mark on published processes for Co, Cu, Ni, Pt, W and four nitrides, with no silicide or aluminide among them. They were listed beforehand, but the model was then changed after runs on closely related cycles, and a few weren't calculated. In rev-vdW-DF2 it grew the metal in 13 of 15 that did (7 if every adsorbate crowds every other, and 4 in RPBE), though two of those were only a Cu precursor's own decomposition. The count stayed at 13 until more of nitrogen's steps were added, which made it 14, but that came after these results had been seen, so the gain is no test. It grew the metal in just 2 of 12 more that had been set aside as poorer tests. It grew a conducting nitride in 2 of 10 that did, and only from 450 °C. Of 28 that gave an oxide, another nitride or nothing, it wrongly grew the conductor in 11 (4 with that crowding), and nothing in 14. With O₂ or O₃ as the only co-reactant, all 12 processes of Co, Cu, Ni and W really gave oxides, but it gave the metal in 7. It was off by a mean 122 K (23% of the absolute temperature; +89 K with its sign) in 11 lowest reported temperatures of growth, most of all on the nitrides, against 79 K for guessing their median. In 11 temperatures of decomposition, many only bounds and none on Cu or Ni, it was off by 264 K (51%; +264 K), or 135 K (26%; +84 K) with graphite, against 66 K. Those figures count as 650 °C the 2 that didn't grow below that, and the 7 that didn't decompose (1 with graphite).", "Against the tabulated enthalpies of 26 whole reactions of 12 precursors (halides, carbonyls and RuO₄), for each molecule of precursor, the mean absolute error was 1.57 eV (47% of the mean size) in rev-vdW-DF2, 1.59 (47%) in r²SCAN+rVV10, 1.94 (57%) in optB88-vdW and 1.76 (52%) in RPBE. Every one was too far uphill in every method, so the methods' spread doesn't show this error. VASP repeated three of them in all but RPBE, and was a further 0.05 to 0.36 eV uphill (2% to 13% of the error). In rev-vdW-DF2, 93 differences between them of over 0.3 eV (5.1 on average) were 15% off, and 95% had the right sign. So rev-vdW-DF2 missed our pass mark (0.5 eV and 15%). For 3 that burn two precursors' ligands, the mean absolute error was 5.53 eV (8.9% of the mean size) in rev-vdW-DF2, 4.46 (7.1%) in r²SCAN+rVV10, 5.67 (9.1%) in optB88-vdW and 4.88 (7.8%) in RPBE. So rev-vdW-DF2 missed our pass mark (the same).", "Against 15 barriers of small molecules on Ru, Rh, Ir and NiAl, derived from measurements (three are those of functionals that match molecular beams, one of them RPBE), the mean absolute error was 0.41 eV (46% of the mean size) in rev-vdW-DF2, 0.50 (55%) in r²SCAN+rVV10, 0.35 (39%) in optB88-vdW and 0.16 (18%) in RPBE. On average rev-vdW-DF2 put the 7 from the gas 0.56 eV (77%) too low, the 5 splittings on the surface 0.29 eV (31%) too low and the 3 recombinations 0.28 eV (22%) too high. In rev-vdW-DF2, 29 differences between them of over 0.2 eV (0.87 on average) were 58% off, and 86% had the right sign. So rev-vdW-DF2 missed our pass mark (0.2 eV and 25%, with differences under 50% off and 85% right in sign). RPBE met it. Trends between faces are barely tested. No measured case had a halogen, a precursor or a large ligand, or was on Mo or a silicide.", "Against 9 binding energies of H, O and small molecules on Ru, Rh and Ir, derived from measurements, the mean absolute error was 0.33 eV (29% of the mean size) in rev-vdW-DF2, 0.49 (43%) in r²SCAN+rVV10, 0.33 (29%) in optB88-vdW and 0.29 (25%) in RPBE. In rev-vdW-DF2, all of them were too strong. RPBE's error is mostly that of NH₃ and two alkanes, which it binds too weakly or not at all. In rev-vdW-DF2, 7 differences between them of over 0.2 eV (0.61 on average) were 25% off, and 100% had the right sign. So rev-vdW-DF2 missed our pass mark (0.2 eV and 25%, with differences under 50% off and 85% right in sign). Trends between faces are barely tested. No measured case had a halogen, a precursor or a large ligand, or was on Mo or a compound."], "this_network": {"fragments": 94, "steps": {"with a saddle": 125, "with no saddle on their lowest proposed path": 2, "with an estimated top": 3}, "layers": 13}, "how_steps_are_given": "All are for the bare face, and count from reactants that lie apart, so crowding changes them. A rate is the constant times each reactant's coverage, and a landing's is for one site at its dose's pressure. The bonds and the prefactor are rev-vdW-DF2's, and the prefactor goes with the electronic barrier at 300 °C. The lists of fastest steps rank only scissions, chosen transfers and desorption, and not additions or most other reverse steps, which may be faster.", "cycle": {"simulation": "rev-vdW-DF2's at 400 °C", "outcome": "self-limited growth", "its last cycle's balance for each Ru atom, to two figures, without traces but with side reactions, which an endless supply of gas can make huge": "Ru(PhEt)(chd)(g) + 5.4e+06 HCOOH(g) → Ru(s) + 0.29 cyclo[C(CHCH2)CHCHCHCHCH](g) + 0.64 C6H6(g) + 5.4e+06 CO2(g) + 4400 CO(g) + 5.4e+06 H2(g) + 4400 H2O(g)", "doubt": "On a real face they may stay, or react in another way.", "route": "One closed route along that cycle's net flows, for one unit of Ru. Others run beside it, so its net reaction needn't be the balance.", "net": {"reaction": "Ru(PhEt)(chd)(g) + 14 HCOOH(g) → Ru(s) + 28 CO(g) + 23 H2(g)", "electronic energy, and free energy at 200, 300 and 400 °C with each gas at 1 bar, in eV": {"rev-vdW-DF2": [34.65, 4.64, -0.36, -5.39], "r²SCAN+rVV10": [37.76, 7.75, 2.75, -2.29], "optB88-vdW": [32.2, 2.19, -2.81, -7.84], "RPBE": [29.34, -0.67, -5.67, -10.7]}, "agreement": "The functionals disagree on the sign at 300 °C, where they differ by up to 8.42 eV, or 291% of its mean size.", "by_other_methods": {"about": "Enthalpy at 298 K, partly from measurement. The gases and the solid's free atoms are in each method, in Gaussians, with rev-vdW-DF2's vibrations. The atoms condense by their elements' measured enthalpies of sublimation (CRC Handbook, 2000), and a compound forms from its elements in rev-vdW-DF2. It has no spin–orbit coupling, whose lowering of a heavy atom would put deposition further downhill. No rate or simulation uses it. Against the tabulated enthalpies of 12 reductions of gaseous halides and oxides by H₂, the mean absolute error was 0.46 eV (20% of the mean size) in ωB97M-V, 0.55 (23%) in ωB97M(2) and 0.35 (15%) in CCSD(T). So ωB97M-V missed our pass mark (0.5 eV and 15%). On the 26 reactions by which the slabs' methods were checked, the mean absolute error was 0.72 eV (21% of the mean size) in ωB97M-V, 0.85 (25%) in ωB97M(2) and 0.32 (9.4%) in CCSD(T). On the 3 that burn ligands, the mean absolute error was 1.68 eV (2.7% of the mean size) in ωB97M-V, 1.68 (2.7%) in ωB97M(2) and 0.32 (2.1%) in CCSD(T) (on the 1 that gave a value). No scored case had Rh or Ir.", "enthalpy_at_25_°C_eV": {"CCSD(T)": 20.18, "ωB97M-V": 21.8, "ωB97M(2)": 21.71}}}, "doses": [{"dose": "Ru(PhEt)(chd)", "sum": "Ru(PhEt)(chd)(g) + 2 O* → Ru(s) + CCHC(C)CHCCHC* + CCHCHC* + 2 CO(g) + 13/2 H2(g)", "steps": [{"step": "Ru(PhEt)(chd)(g) → Ru(PhEt)(chd)*", "rev-vdW-DF2": [-2.16, 0.0, 3.7, 3.6, 3.6], "r²SCAN+rVV10": [-2.58, 0.0, 3.7, 3.6, 3.6], "optB88-vdW": [-2.11, 0.0, 3.7, 3.6, 3.6], "RPBE": [-0.05, 0.0, -1.2, -1.2, -1.2]}, {"step": "Ru(PhEt)(chd)* → Ru(cyclo[CH2CHCHCHCHCH])(PhEt)* + H*", "note": "Its top is the highest of several saddles.", "rev-vdW-DF2": [-3.46, 0.0, 13.0, 13.1, 13.1], "r²SCAN+rVV10": [-3.8, 0.0, 13.0, 13.1, 13.1], "optB88-vdW": [-3.26, 0.0, 13.0, 13.1, 13.1], "RPBE": [-2.16, 10.9, 11.3, 11.5], "bonds_at_the_saddle": "C–H 1.53 Å", "log10_prefactor": 13.1}, {"step": "Ru(cyclo[CH2CHCHCHCHCH])(PhEt)* → Ru(PhEt)* + cyclo[CH2CHCHCHCHCH]*", "rev-vdW-DF2": [-0.15, 0.26, 10.6, 11.0, 11.3], "r²SCAN+rVV10": [-0.13, 0.25, 10.6, 11.0, 11.3], "optB88-vdW": [-0.28, 0.29, 10.2, 10.7, 11.1], "RPBE": [-0.69, 0.37, 9.4, 10.0, 10.5], "bonds_at_the_saddle": "Ru–C 2.39 Å", "log10_prefactor": 13.3}, {"step": "Ru(PhEt)* → Ru(cyclo[C(CHCH3)CHCHCHCHCH])* + H*", "rev-vdW-DF2": [-0.84, 0.55, 8.3, 9.1, 9.7], "r²SCAN+rVV10": [-1.0, 0.56, 8.3, 9.0, 9.6], "optB88-vdW": [-0.62, 0.64, 7.4, 8.3, 9.0], "RPBE": [-0.03, 0.82, 5.5, 6.8, 7.7], "bonds_at_the_saddle": "C–H 1.55 Å", "log10_prefactor": 13.9}, {"step": "Ru(cyclo[C(CHCH3)CHCHCHCHCH])* → Ru* + cyclo[C(CHCH3)CHCHCHCHCH]*", "rev-vdW-DF2": [-0.2, 0.9, 2.9, 4.3], "r²SCAN+rVV10": [-0.17, 1.2, -0.1, 2.1, 3.7], "optB88-vdW": [-0.23, 1.08, 1.1, 3.1, 4.5], "RPBE": [-0.14, 1.24, -0.6, 1.7, 3.3], "bonds_at_the_saddle": "Ru–C 3.32 Å", "log10_prefactor": 12.6}, {"step": "cyclo[C(CHCH3)CHCHCHCHCH]* → cyclo[C(CHCH2)CHCHCHCHCH]* + H*", "rev-vdW-DF2": [-0.55, 0.36, 10.5, 10.9, 11.2], "r²SCAN+rVV10": [-0.67, 0.34, 10.7, 11.0, 11.3], "optB88-vdW": [0.51, 8.9, 9.6, 10.1], "RPBE": [-0.34, 0.54, 8.6, 9.4, 9.9], "bonds_at_the_saddle": "C–H 1.44 Å", "log10_prefactor": 14.1}, {"step": "cyclo[C(CHCH2)CHCHCHCHCH]* → cyclo[C(CHCH)CHCHCHCHCH]* + H*", "rev-vdW-DF2": [-0.22, 9.8, 10.4, 10.8], "r²SCAN+rVV10": [-0.27, 0.43, 9.7, 10.3, 10.7], "optB88-vdW": [-0.16, 0.46, 9.3, 10.0, 10.5], "RPBE": [-0.16, 0.47, 9.3, 10.0, 10.4], "bonds_at_the_saddle": "C–H 1.63 Å", "log10_prefactor": 14.1}, {"step": "cyclo[C(CHCH)CHCHCHCHCH]* → cyclo[C(CHC)CHCHCHCHCH]* + H*", "rev-vdW-DF2": [-0.43, 0.38, 10.2, 10.7, 11.1], "r²SCAN+rVV10": [-0.52, 0.37, 10.3, 10.8, 11.2], "optB88-vdW": [-0.27, 0.48, 9.1, 9.8, 10.3], "RPBE": [-0.34, 0.47, 9.2, 9.9, 10.4], "bonds_at_the_saddle": "C–H 1.57 Å", "log10_prefactor": 14.0}, {"step": "cyclo[C(CHC)CHCHCHCHCH]* → cyclo[C(CHC)CHCCHCHCH]* + H*", "rev-vdW-DF2": [0.23, 0.83, 6.1, 7.4, 8.2], "r²SCAN+rVV10": [0.18, 0.85, 5.9, 7.2, 8.1], "optB88-vdW": [0.36, 0.96, 4.8, 6.3, 7.3], "RPBE": [0.39, 1.01, 4.3, 5.8, 6.9], "bonds_at_the_saddle": "C–H 1.64 Å", "log10_prefactor": 14.7}, {"step": "cyclo[C(CHC)CHCCHCHCH]* → cyclo[C(CHC)CCCHCHCH]* + H*", "rev-vdW-DF2": [-0.19, 0.62, 7.6, 8.6, 9.3], "r²SCAN+rVV10": [-0.26, 0.63, 7.5, 8.5, 9.3], "optB88-vdW": [-0.15, 0.65, 7.3, 8.4, 9.1], "RPBE": [-0.17, 0.65, 7.3, 8.4, 9.1], "bonds_at_the_saddle": "C–H 1.53 Å", "log10_prefactor": 14.1}, {"step": "cyclo[C(CHC)CCCHCHCH]* → CCHCHCHC(C)CHC*", "rev-vdW-DF2": [-0.38, 1.23, 0.9, 3.1, 4.7], "r²SCAN+rVV10": [-0.47, 1.34, -0.3, 2.2, 3.9], "optB88-vdW": [-0.25, 1.09, 2.3, 4.3, 5.7], "RPBE": [-0.36, 0.73, 6.2, 7.5, 8.5], "bonds_at_the_saddle": "C–C 2.37 Å", "log10_prefactor": 13.9}, {"step": "CCHCHCHC(C)CHC* → CCHC(C)CHCCHC* + H*", "rev-vdW-DF2": [-0.43, 0.83, 5.9, 7.2, 8.1], "r²SCAN+rVV10": [-0.49, 0.88, 5.4, 6.8, 7.8], "optB88-vdW": [-0.35, 0.95, 4.6, 6.1, 7.2], "RPBE": [-0.38, 0.92, 4.9, 6.4, 7.5], "bonds_at_the_saddle": "C–H 1.53 Å", "log10_prefactor": 14.5}, {"step": "cyclo[CH2CHCHCHCHCH]* → C6H6* + H*", "rev-vdW-DF2": [-0.8, 0.26, 10.2, 10.6, 10.9], "r²SCAN+rVV10": [-0.92, 0.22, 10.6, 10.9, 11.1], "optB88-vdW": [-0.66, 0.37, 9.1, 9.7, 10.1], "RPBE": [-0.6, 8.5, 9.2, 9.6], "bonds_at_the_saddle": "C–H 1.16 Å", "log10_prefactor": 12.9}, {"step": "C6H6* → cyclo[CCHCHCHCHCH]* + H*", "rev-vdW-DF2": [-0.06, 0.57, 8.3, 9.2, 9.8], "r²SCAN+rVV10": [-0.11, 0.6, 8.0, 8.9, 9.6], "optB88-vdW": [-0.01, 0.61, 7.9, 8.8, 9.5], "RPBE": [-0.03, 0.61, 8.0, 8.9, 9.5], "bonds_at_the_saddle": "C–H 1.63 Å", "log10_prefactor": 14.2}, {"step": "cyclo[CCHCHCHCHCH]* → cyclo[CCCHCHCHCH]* + H*", "rev-vdW-DF2": [-0.23, 0.48, 9.3, 10.0, 10.5], "r²SCAN+rVV10": [-0.28, 0.5, 9.0, 9.8, 10.3], "optB88-vdW": [-0.19, 0.51, 9.0, 9.8, 10.3], "RPBE": [-0.21, 0.5, 9.1, 9.8, 10.4], "bonds_at_the_saddle": "C–H 1.63 Å", "log10_prefactor": 14.2}, {"step": "cyclo[CCCHCHCHCH]* → CCHCHCHCHC*", "rev-vdW-DF2": [-0.62, 1.28, 0.5, 2.8, 4.4], "r²SCAN+rVV10": [-0.77, 1.32, 0.1, 2.5, 4.1], "optB88-vdW": [-0.43, 1.34, -0.1, 2.3, 4.0], "RPBE": [-0.54, 1.31, 0.2, 2.6, 4.2], "bonds_at_the_saddle": "C–C 1.86 Å", "log10_prefactor": 14.1}, {"step": "CCHCHCHCHC* → CCHCHCCHC* + H*", "rev-vdW-DF2": [-0.48, 0.25, 11.5, 11.8, 12.0], "r²SCAN+rVV10": [-0.53, 0.26, 11.4, 11.7, 12.0], "optB88-vdW": [-0.44, 0.28, 11.1, 11.5, 11.8], "RPBE": [-0.46, 0.27, 11.3, 11.7, 11.9], "bonds_at_the_saddle": "C–H 1.56 Å", "log10_prefactor": 14.0}, {"step": "CCHCHCCHC* → CHCCHCHC* + C*", "rev-vdW-DF2": [-0.06, 1.31, -0.1, 2.3, 4.0], "r²SCAN+rVV10": [-0.14, 1.35, -0.5, 2.0, 3.7], "optB88-vdW": [0.0, 1.32, -0.2, 2.2, 3.9], "RPBE": [-0.02, 1.3, 0.0, 2.4, 4.1], "bonds_at_the_saddle": "C–C 1.96 Å", "log10_prefactor": 13.9}, {"step": "CHCCHCHC* → CCHCHC* + CH*", "rev-vdW-DF2": [-1.01, 0.57, 7.2, 8.2, 9.0], "r²SCAN+rVV10": [-1.15, 0.56, 7.3, 8.3, 9.0], "optB88-vdW": [-0.9, 0.65, 6.3, 7.5, 8.3], "RPBE": [-0.92, 0.62, 6.7, 7.8, 8.5], "bonds_at_the_saddle": "C–C 1.89 Å", "log10_prefactor": 13.2}, {"step": "Ru* → Ru(s)", "reaction_energy_eV": {"rev-vdW-DF2": -0.82, "r²SCAN+rVV10": -0.86, "optB88-vdW": -0.75, "RPBE": -0.7}}, {"step": "CH* + C* → CHC*", "rev-vdW-DF2": [1.05, 1.58, -3.8, -0.8, 1.3], "r²SCAN+rVV10": [1.2, 1.72, -5.2, -2.0, 0.2], "optB88-vdW": [0.97, 1.55, -3.5, -0.6, 1.4], "RPBE": [0.96, 1.52, -3.1, -0.3, 1.7], "bonds_at_the_saddle": "C–C 1.92 Å", "log10_prefactor": 13.1}, {"step": "CHC* → C2* + H*", "rev-vdW-DF2": [0.4, 1.44, -0.4, 2.0, 3.7], "r²SCAN+rVV10": [0.31, 1.44, -0.4, 2.0, 3.7], "optB88-vdW": [0.47, 1.51, -1.2, 1.3, 3.1], "RPBE": [0.49, 1.49, -1.0, 1.5, 3.3], "bonds_at_the_saddle": "C–H 1.46 Å", "log10_prefactor": 14.6}, {"step": "2 H* → H2*, with no saddle by assumption", "times": "13/2", "note": "Many starts of H2* fell apart as they relaxed on the learned potential PET-MAD, so the simulation lets it split and rejoin with no saddle, beside any path that has one. DFT didn't test that.", "reaction_energy_eV": {"rev-vdW-DF2": 0.81, "r²SCAN+rVV10": 0.92, "optB88-vdW": 0.74, "RPBE": 0.74}}, {"step": "H2* → H2(g)", "times": "13/2", "rev-vdW-DF2": [0.53, 0.53, 9.0, 9.9, 10.5], "r²SCAN+rVV10": [0.68, 0.68, 7.4, 8.6, 9.4], "optB88-vdW": [0.47, 0.47, 9.6, 10.4, 10.9], "RPBE": [0.32, 0.32, 11.3, 11.8, 12.1], "log10_prefactor": 14.6}, {"step": "C2* + O* → CCO*", "times": "2", "rev-vdW-DF2": [0.18, 1.66, -4.6, -1.5, 0.6], "r²SCAN+rVV10": [0.36, 1.82, -6.3, -2.9, -0.6], "optB88-vdW": [0.07, 1.6, -3.9, -1.0, 1.1], "RPBE": [-0.18, 1.67, -4.7, -1.6, 0.6], "bonds_at_the_saddle": "C–O 1.85 Å", "log10_prefactor": 13.1}, {"step": "CCO* → CO* + C*", "times": "2", "rev-vdW-DF2": [-0.98, 0.49, 8.1, 8.9, 9.5], "r²SCAN+rVV10": [-1.14, 0.44, 8.6, 9.3, 9.8], "optB88-vdW": [-0.84, 0.61, 6.8, 7.8, 8.6], "RPBE": [-0.78, 0.59, 7.0, 8.0, 8.7], "bonds_at_the_saddle": "C–C 1.67 Å", "log10_prefactor": 13.2}, {"step": "CO* → CO(g)", "times": "2", "rev-vdW-DF2": [2.19, 2.19, -6.9, -2.9, -0.2], "r²SCAN+rVV10": [2.37, 2.37, -8.8, -4.5, -1.5], "optB88-vdW": [2.07, 2.07, -5.6, -1.8, 0.7], "RPBE": [1.63, 1.63, -0.9, 2.0, 4.0], "log10_prefactor": 16.3}, {"step": "2 C* → C2*", "rev-vdW-DF2": [1.58, 2.15, -9.7, -5.7, -2.9], "r²SCAN+rVV10": [1.73, 2.28, -11.1, -6.9, -3.9], "optB88-vdW": [1.46, 2.12, -9.3, -5.4, -2.7], "RPBE": [1.48, 2.11, -9.3, -5.4, -2.6], "bonds_at_the_saddle": "C–C 1.90 Å", "log10_prefactor": 13.2}]}, {"dose": "HCOOH", "sum": "CCHC(C)CHCCHC* + CCHCHC* + 14 HCOOH(g) → 26 CO(g) + 33/2 H2(g) + 2 O*", "steps": [{"step": "CCHC(C)CHCCHC* → CCHC(C)CHC* + CHC*", "rev-vdW-DF2": [-0.15, 0.94, 4.0, 5.7, 6.9], "r²SCAN+rVV10": [-0.25, 0.93, 4.1, 5.7, 6.9], "optB88-vdW": [-0.07, 1.0, 3.3, 5.1, 6.4], "RPBE": [-0.14, 1.03, 3.0, 4.9, 6.2], "bonds_at_the_saddle": "C–C 1.93 Å", "log10_prefactor": 13.9}, {"step": "CCHC(C)CHC* → CCHCCHC* + C*", "rev-vdW-DF2": [-0.12, 1.67, -3.4, -0.4, 1.7], "r²SCAN+rVV10": [-0.23, 1.77, -4.5, -1.3, 1.0], "optB88-vdW": [-0.04, 1.67, -3.4, -0.4, 1.7], "RPBE": [-0.1, 1.66, -3.3, -0.3, 1.8], "bonds_at_the_saddle": "C–C 2.19 Å", "log10_prefactor": 14.3}, {"step": "CCHCCHC* → CHCCHC* + C*", "rev-vdW-DF2": [-0.76, 0.48, 8.2, 9.0, 9.7], "r²SCAN+rVV10": [-0.91, 8.9, 9.6, 10.1], "optB88-vdW": [-0.72, 0.55, 7.4, 8.4, 9.1], "RPBE": [-0.72, 0.55, 7.4, 8.4, 9.2], "bonds_at_the_saddle": "C–C 1.89 Å", "log10_prefactor": 13.3}, {"step": "CHCCHC* → 2 CHC*", "rev-vdW-DF2": [-0.27, 0.92, 4.5, 6.1, 7.3], "r²SCAN+rVV10": [-0.38, 0.92, 4.5, 6.1, 7.3], "optB88-vdW": [-0.16, 0.94, 4.3, 6.0, 7.1], "RPBE": [-0.22, 1.0, 3.7, 5.4, 6.7], "bonds_at_the_saddle": "C–C 2.36 Å", "log10_prefactor": 14.2}, {"step": "HCOOH(g) → HCOOH*", "times": "14", "rev-vdW-DF2": [-1.08, 0.0, 5.1, 5.0, 5.0], "r²SCAN+rVV10": [-1.36, 0.0, 5.1, 5.0, 5.0], "optB88-vdW": [-1.06, 0.0, 5.1, 5.0, 5.0], "RPBE": [0.0, 0.0, -0.2, -0.1, 0.1]}, {"step": "HCOOH* → COOH* + H*", "times": "14", "rev-vdW-DF2": [-0.79, 0.09, 13.0, 13.1, 13.1], "r²SCAN+rVV10": [-0.85, 0.06, 13.0, 13.1, 13.1], "optB88-vdW": [-0.7, 0.17, 12.5, 12.7, 12.8], "RPBE": [-0.85, 0.04, 13.0, 13.1, 13.1], "bonds_at_the_saddle": "C–H 1.34 Å", "log10_prefactor": 13.9}, {"step": "COOH* → CO* + OH*", "times": "14", "rev-vdW-DF2": [-1.0, 0.55, 8.4, 9.4, 10.2], "r²SCAN+rVV10": [-1.09, 0.59, 8.0, 9.1, 9.9], "optB88-vdW": [-0.99, 0.47, 9.3, 10.1, 10.8], "RPBE": [-0.98, 0.36, 10.5, 11.1, 11.6], "bonds_at_the_saddle": "C–O 1.68 Å", "log10_prefactor": 14.3}, {"step": "OH* → H* + O*", "times": "14", "rev-vdW-DF2": [-0.59, 0.73, 6.9, 7.9, 8.7], "r²SCAN+rVV10": [-0.61, 0.83, 5.9, 7.1, 8.0], "optB88-vdW": [-0.55, 0.77, 6.4, 7.6, 8.4], "RPBE": [-0.6, 0.74, 6.8, 7.8, 8.6], "bonds_at_the_saddle": "O–H 1.35 Å", "log10_prefactor": 14.4}, {"step": "CCHCHC* + H* → CHCHCHC*", "rev-vdW-DF2": [0.44, 0.89, 4.0, 5.7, 6.8], "r²SCAN+rVV10": [0.53, 1.0, 2.8, 4.7, 6.0], "optB88-vdW": [0.38, 0.85, 4.5, 6.1, 7.2], "RPBE": [0.38, 0.83, 4.7, 6.2, 7.3], "bonds_at_the_saddle": "C–H 1.65 Å", "log10_prefactor": 13.5}, {"step": "CHCHCHC* → CHCHC* + CH*", "rev-vdW-DF2": [-0.5, 0.75, 5.3, 6.7, 7.6], "r²SCAN+rVV10": [-0.63, 0.78, 5.1, 6.5, 7.5], "optB88-vdW": [-0.41, 0.79, 4.9, 6.4, 7.4], "RPBE": [-0.47, 0.77, 5.2, 6.5, 7.5], "bonds_at_the_saddle": "C–C 1.90 Å", "log10_prefactor": 13.3}, {"step": "CHCHC* → CHC* + CH*", "rev-vdW-DF2": [-0.67, 0.54, 7.8, 8.7, 9.4], "r²SCAN+rVV10": [-0.75, 0.58, 7.4, 8.4, 9.1], "optB88-vdW": [-0.62, 0.59, 7.3, 8.3, 9.0], "RPBE": [-0.63, 0.58, 7.4, 8.4, 9.1], "bonds_at_the_saddle": "C–C 1.81 Å", "log10_prefactor": 13.5}, {"step": "CHC* → CH* + C*", "times": "4", "rev-vdW-DF2": [-1.05, 0.52, 7.7, 8.6, 9.2], "r²SCAN+rVV10": [-1.2, 0.52, 7.7, 8.6, 9.2], "optB88-vdW": [-0.97, 0.58, 7.0, 8.1, 8.8], "RPBE": [-0.96, 0.55, 7.3, 8.3, 9.0], "bonds_at_the_saddle": "C–C 1.92 Å", "log10_prefactor": 13.2}, {"step": "CH* + O* → HCO*", "times": "6", "rev-vdW-DF2": [1.33, 1.9, -7.3, -3.7, -1.2], "r²SCAN+rVV10": [1.44, 2.04, -8.8, -5.0, -2.3], "optB88-vdW": [1.26, 1.81, -6.4, -3.0, -0.6], "RPBE": [1.3, 1.89, -7.3, -3.7, -1.2], "bonds_at_the_saddle": "C–O 1.90 Å", "log10_prefactor": 12.9}, {"step": "HCO* → CO* + H*", "times": "6", "rev-vdW-DF2": [-0.67, 0.53, 9.0, 9.8, 10.4], "r²SCAN+rVV10": [-0.71, 0.48, 9.5, 10.3, 10.8], "optB88-vdW": [-0.6, 0.59, 8.3, 9.2, 9.9], "RPBE": [-0.81, 0.52, 9.1, 9.9, 10.5], "bonds_at_the_saddle": "C–H 1.49 Å", "log10_prefactor": 14.5}, {"step": "C* + O* → CO*", "times": "6", "rev-vdW-DF2": [0.78, 2.29, -10.9, -6.7, -3.7], "r²SCAN+rVV10": [0.95, 2.45, -12.6, -8.1, -4.9], "optB88-vdW": [0.69, 2.28, -10.8, -6.6, -3.6], "RPBE": [0.52, 2.25, -10.5, -6.4, -3.4], "bonds_at_the_saddle": "C–O 1.76 Å", "log10_prefactor": 13.4}, {"step": "CO* → CO(g)", "times": "26", "values": "as above"}, {"step": "2 H* → H2*, with no saddle by assumption", "times": "33/2", "values": "as above"}, {"step": "H2* → H2(g)", "times": "33/2", "values": "as above"}]}]}, "competing_reactions": {"fastest_steps_of_each_reactant_and_ligand": {"Ru(PhEt)(chd)*": [{"step": "Ru(PhEt)(chd)* → Ru(cyclo[CH2CHCHCHCHCH])(PhEt)* + H*", "values": "as above"}, {"step": "Ru(PhEt)(chd)* → Ru(cyclo[C(CHCH3)CHCHCHCHCH])(chd)* + H*", "rev-vdW-DF2": [-3.48, 0.44, 10.0, 10.6, 11.0], "r²SCAN+rVV10": [-3.83, 0.34, 11.1, 11.5, 11.7], "optB88-vdW": [-3.29, 0.6, 8.4, 9.2, 9.8], "RPBE": [-2.03, 0.86, 5.6, 6.9, 7.9], "bonds_at_the_saddle": "C–H 1.45 Å", "log10_prefactor": 14.5}, {"step": "Ru(PhEt)(chd)* → Ru(chd)* + PhEt*", "note": "Its top isn't a converged saddle, but is held where a learned potential's was.", "rev-vdW-DF2": [-3.18, 0.84, 5.0, 6.4, 7.4], "r²SCAN+rVV10": [-3.48, 0.85, 4.9, 6.3, 7.3], "optB88-vdW": [-3.05, 0.8, 5.4, 6.8, 7.7], "RPBE": [-2.04, 1.13, 1.9, 3.8, 5.2], "log10_prefactor": 13.8}, {"step": "Ru(PhEt)(chd)* → Ru(PhEt)(chd)(g)", "rev-vdW-DF2": [2.16, 2.16, -4.6, -0.6, 2.1], "r²SCAN+rVV10": [2.58, 2.58, -9.0, -4.3, -1.0], "optB88-vdW": [2.11, 2.11, -4.0, -0.2, 2.5], "RPBE": [0.05, 0.05, 13.0, 13.1, 13.1], "log10_prefactor": 18.4}], "HCOOH*": [{"step": "HCOOH* → COOH* + H*", "values": "as above"}, {"step": "HCOOH* → HCOO* + H*", "rev-vdW-DF2": [-1.04, 0.43, 11.5, 12.1, 12.5], "r²SCAN+rVV10": [-1.08, 0.55, 10.2, 11.0, 11.6], "optB88-vdW": [-1.08, 0.4, 11.8, 12.3, 12.7], "RPBE": [-1.32, 0.07, 13.0, 13.1, 13.1], "bonds_at_the_saddle": "O–H 1.33 Å", "log10_prefactor": 15.9}, {"step": "HCOOH* → HCO* + OH*", "rev-vdW-DF2": [-1.13, 0.24, 11.3, 11.7, 12.0], "r²SCAN+rVV10": [-1.23, 0.3, 10.6, 11.2, 11.5], "optB88-vdW": [-1.1, 0.21, 11.6, 12.0, 12.2], "RPBE": [-1.01, 0.12, 12.6, 12.8, 12.9], "bonds_at_the_saddle": "C–O 1.92 Å", "log10_prefactor": 13.8}, {"step": "HCOOH* → HCOOH(g)", "rev-vdW-DF2": [1.08, 1.08, 6.8, 8.7, 10.1], "r²SCAN+rVV10": [1.36, 1.36, 3.8, 6.3, 8.0], "optB88-vdW": [1.06, 1.06, 7.0, 8.9, 10.1], "RPBE": [0.0, 0.0, 13.0, 13.1, 13.1], "log10_prefactor": 18.2}], "PhEt*": [{"step": "PhEt* → cyclo[C(CHCH3)CHCHCHCHCH]* + H*", "rev-vdW-DF2": [-0.63, 0.11, 12.7, 12.8, 12.8], "r²SCAN+rVV10": [-0.69, 0.09, 12.9, 13.0, 13.0], "optB88-vdW": [-0.63, 0.17, 12.0, 12.2, 12.4], "RPBE": [-0.51, 0.22, 11.6, 11.8, 12.0], "bonds_at_the_saddle": "C–H 1.44 Å", "log10_prefactor": 13.7}, {"step": "PhEt* → PhEt(g)", "rev-vdW-DF2": [2.81, 2.81, -11.5, -6.2, -2.5], "r²SCAN+rVV10": [3.26, 3.26, -16.3, -10.2, -5.9], "optB88-vdW": [2.56, 2.56, -8.8, -4.0, -0.6], "RPBE": [0.59, 0.59, 12.1, 13.1, 13.1], "log10_prefactor": 18.5}], "chd*": [{"step": "chd* → cyclo[CH2CHCHCHCHCH]* + H*", "rev-vdW-DF2": [-0.67, 0.0, 13.0, 13.1, 13.1], "r²SCAN+rVV10": [-0.71, 0.03, 13.0, 13.1, 13.1], "optB88-vdW": [-0.68, 0.0, 13.0, 13.1, 13.1], "RPBE": [-0.65, 0.0, 13.0, 13.1, 13.1], "bonds_at_the_saddle": "C–H 1.39 Å", "log10_prefactor": 13.1}, {"step": "chd* → chd(g)", "rev-vdW-DF2": [2.73, 2.73, -10.9, -5.7, -2.2], "r²SCAN+rVV10": [3.18, 3.18, -15.7, -9.7, -5.5], "optB88-vdW": [2.5, 2.5, -8.4, -3.7, -0.4], "RPBE": [0.89, 0.89, 8.7, 10.4, 11.6], "log10_prefactor": 18.3}]}, "the_precursor_alone": {"gases_given_off_less_taken_up_per_nm2": {"H2(g)": 9.4, "Ru(PhEt)(chd)(g)": -1.8, "C6H6(g)": 0.75, "cyclo[C(CHCH2)CHCHCHCHCH](g)": 0.19}, "left_on_each_nm2": {"CCHCHC*": 1.4, "CCHC(C)CHCCHC*": 1.2, "CCHC(C)CHC*": 0.6}, "one_of_its_routes": "Ru(PhEt)(chd)(g) → Ru(s) + C6H6(g) + CCHC(C)CHCCHC* + 9/2 H2(g)", "steps": [{"step": "Ru(PhEt)(chd)(g) → Ru(PhEt)(chd)*", "values": "as above"}, {"step": "Ru(PhEt)(chd)* → Ru(cyclo[CH2CHCHCHCHCH])(PhEt)* + H*", "values": "as above"}, {"step": "Ru(cyclo[CH2CHCHCHCHCH])(PhEt)* → Ru(PhEt)* + cyclo[CH2CHCHCHCHCH]*", "values": "as above"}, {"step": "Ru(PhEt)* → Ru(cyclo[C(CHCH3)CHCHCHCHCH])* + H*", "values": "as above"}, {"step": "Ru(cyclo[C(CHCH3)CHCHCHCHCH])* → Ru* + cyclo[C(CHCH3)CHCHCHCHCH]*", "values": "as above"}, {"step": "cyclo[C(CHCH3)CHCHCHCHCH]* → cyclo[C(CHCH2)CHCHCHCHCH]* + H*", "values": "as above"}, {"step": "cyclo[C(CHCH2)CHCHCHCHCH]* → cyclo[C(CHCH)CHCHCHCHCH]* + H*", "values": "as above"}, {"step": "cyclo[C(CHCH)CHCHCHCHCH]* → cyclo[C(CHC)CHCHCHCHCH]* + H*", "values": "as above"}, {"step": "cyclo[C(CHC)CHCHCHCHCH]* → cyclo[C(CHC)CHCCHCHCH]* + H*", "values": "as above"}, {"step": "cyclo[C(CHC)CHCCHCHCH]* → cyclo[C(CHC)CCCHCHCH]* + H*", "values": "as above"}, {"step": "cyclo[C(CHC)CCCHCHCH]* → CCHCHCHC(C)CHC*", "values": "as above"}, {"step": "CCHCHCHC(C)CHC* → CCHC(C)CHCCHC* + H*", "values": "as above"}, {"step": "cyclo[CH2CHCHCHCHCH]* → C6H6* + H*", "values": "as above"}, {"step": "C6H6* → C6H6(g)", "rev-vdW-DF2": [2.67, 2.67, -11.5, -6.5, -3.0], "r²SCAN+rVV10": [3.08, 3.08, -15.8, -10.0, -6.0], "optB88-vdW": [2.39, 2.39, -8.5, -4.0, -0.9], "RPBE": [0.83, 0.83, 8.2, 9.7, 10.8], "log10_prefactor": 17.0}, {"step": "2 H* → H2*, with no saddle by assumption", "times": "9/2", "values": "as above"}, {"step": "H2* → H2(g)", "times": "9/2", "values": "as above"}, {"step": "Ru* → Ru(s)", "values": "as above"}]}, "by_thermodynamics": {"about": "Each reactant's most favourable overall reaction by itself or with the film, whatever its rate, among the calculated solids and this network's gases, by rev-vdW-DF2's free energy at 300 °C.", "Ru(PhEt)(chd)": {"reaction": "Ru(PhEt)(chd)(g) → Ru(s) + 19/2 C(s) + 9/2 CH4(g)", "electronic energy, and free energy at 200, 300 and 400 °C with each gas at 1 bar, in eV": {"rev-vdW-DF2": [-5.49, -7.85, -8.28, -8.7], "r²SCAN+rVV10": [-5.65, -8.01, -8.45, -8.86], "optB88-vdW": [-5.65, -8.01, -8.45, -8.86], "RPBE": [-4.7, -7.06, -7.49, -7.91]}, "agreement": "The functionals agree on the sign at 300 °C, where they differ by up to 0.96 eV, or 12% of its mean size."}, "HCOOH": {"reaction": "HCOOH(g) → 3/4 CO2(g) + 1/4 CH4(g) + 1/2 H2O(g)", "electronic energy, and free energy at 200, 300 and 400 °C with each gas at 1 bar, in eV": {"rev-vdW-DF2": [-0.48, -0.78, -0.84, -0.9], "r²SCAN+rVV10": [-0.51, -0.81, -0.87, -0.93], "optB88-vdW": [-0.5, -0.8, -0.86, -0.92], "RPBE": [-0.62, -0.92, -0.98, -1.04]}, "agreement": "The functionals agree on the sign at 300 °C, where they differ by up to 0.14 eV, or 16% of its mean size."}}, "decomposition_in_the_gas": {"method": "Single points in Gaussian bases in our DFT code, on PBE0-D3(BJ) structures, for the single steps that a search with the learned potential OrbMol-v2 found likeliest. Saddles have transition-state theory's rates, and bonds that break without one a ceiling, from rejoining at every collision. The rates are for 10 Pa of the vapour in 100 Pa of N2, and are forward ones alone, so less is lost where the products rejoin. Surfaces, chains and routes of several steps aren't counted, and can be far faster. Against 5 measured rates of silanes' and aluminium alkyls' eliminations at high pressure, the rates were off by a mean factor of 18.1 in ωB97M-V, 19.8 in PBE0-D3(BJ) and 86.0 in r²SCAN-D4. As free-energy barriers, in ωB97M-V, 8 differences between them of over 0.2 eV (0.68 on average) were 29% off, and 100% had the right sign. So ωB97M-V missed our pass mark (tenfold, with differences under 50% off and 85% right in sign). No transition metal's rate was checked, nor the slowing at low pressure. These rates aren't in the simulation.", "Ru(PhEt)(chd)": {"fastest_at_400_°C": "Ru(PhEt)(chd) → Ru(chd) + PhEt", "doubts": ["A cyclic diene can pass its hydrogens to the metal and on to another ligand, or lose them as H2, in several steps, which the total lacks.", "Some of these results are doubtful; see the notes after them."], "log10 of a ceiling on the calculated channels' forward rate per second at 200, 300 and 400 °C": {"ωB97M-V": [-13.6, -7.7, -3.6], "PBE0-D3(BJ)": [-13.3, -7.5, -3.4], "r²SCAN-D4": [-14.1, -8.2, -4.0], "ωB97M(2)": [-19.7, -12.7, -7.9], "CCSD(T)": [-17.2, -10.7, -6.1]}, "notes_on_the_results": {"doubts": ["ωB97M-V's energy of Ru(PhEt)(chd) → Ru(chd) + PhEt is 33 kJ/mol below CCSD(T)'s 346 (both electronic), so the main value is unsure.", "The energy of Ru(PhEt)(chd) → Ru(chd) + PhEt by ωB97M(2) lies 50 kJ/mol outside the other functionals' 311 to 319 (all electronic). Either side may be wrong."]}}, "HCOOH": {"fastest_at_400_°C": "HCOOH → H2O + CO", "log10 of the calculated channels' forward rate per second at 200, 300 and 400 °C": {"ωB97M-V": [-18.4, -13.1, -9.4], "PBE0-D3(BJ)": [-18.0, -12.8, -9.1], "r²SCAN-D4": [-16.7, -11.7, -8.2], "ωB97M(2)": [-18.3, -13.0, -9.3], "CCSD(T)": [-18.4, -13.1, -9.3]}}}}, "simulated_growth": {"about": "Simulated every 25 °C. Growth is the metal's atoms a nm² in the last cycle, and counts from 0.15. It's unlimited, as in chemical vapour deposition, if it's over 30 or if a dose of the precursor by itself still deposits over a quarter as much after 200 to 1,900 s of it, on the shared steps, which lack any traps or routes that this cycle's add. That deposit may then still be changing, by tenfold or more. What one reactant deposits otherwise is named at about that share, and etching is a net loss of the metal. Such rates assume an endless supply of gas. Self-limited growth needn't be saturated, since the cycle may clear the residues that stop a reactant by itself. A window is where growth is self-limited, the metal's share of the deposit is within 9 at.% of the film's, the precursor doesn't go on depositing with its residues, and no foreign solid is named. One is named only if it's favoured at the end of every dose (in unlimited growth, of the precursor's), among the elements and the incomplete set of compounds, nearly all binary, that were calculated. The face also has to hold over one atom a nm² of each of its foreign elements, even if only in whole ligands, so a solid may be favoured within a window too. Of several, the one that gains most for each of its atoms is named, though another may be more stable. Wherever growth passed those tests as self-limited, up to five cycles were also run with the precursor's dose 100 times as long, and likewise with that of any co-reactant with Al or Zn. The precursor's part of a deposit is its metal, and that co-reactant's is all the rest. Unless that part was then under 4.5 atoms a nm², or under 7.5 times the usual growth, whole runs followed with the dose 10 and 100 times as long, and one that swings gives its mean. A rise from one length to the next is steep if each usual dose's length adds over 0.15 atoms a nm², and over a quarter of the usual growth. Growth doesn't count as self-limited where that part passes 45 atoms a nm² (80 for the precursor on a metal, with a co-reactant of Si or B, or with one of Al or Zn where the precursor alone deposits under 0.15) with or after a steep rise, even if it then levels off. Where the hundredfold dose gave under 45, but over 13.5 and over 22.5 times the usual growth, a dose 1,000 times as long was run too, which counts only if its own rise is steep. All those runs start from the clean face, which a longer dose can poison sooner, so a rise can be missed. All four functionals put every checked deposition from a halide, a carbonyl or RuO4 too far uphill, by about half of its enthalpy's mean size, so a lack of growth, or etching, may be false even where they agree.", "doubt": "The precursor's carbon has no sink in the model's main runs, so any that stays shuts the face, and limits the growth by assumption. A lack of deposition by the precursor alone, or a window's upper end, is therefore no sign that it's stable. In the other limit, if its carbon can also become graphite with no barrier, which may be too easy, the precursor alone first goes on depositing at 350 °C in rev-vdW-DF2. Only bare C atoms and chains become graphite, so any other fragments can jam the face, and delay that by over 100 K. Whether rev-vdW-DF2 has a window rests on which adsorbates are assumed to crowd each other.", "rev-vdW-DF2": {"outcomes": {"50 to 325 °C": "no growth of Ru, with solid C favoured", "350 °C": "self-limited growth, with solid C favoured", "375 to 650 °C": "self-limited growth"}, "°C": [100, 150, 200, 250, 300, 350], "Ru in a cycle": [0, 0, 0.0067], "Ru from the precursor alone, with no sink for its carbon": [0, 0, 0, 0, 0, 0.019], "Ru from the precursor alone, if its residues can form solids, and its carbon graphite, with no barrier": [0, 0, 0.0091], "atoms a nm² in a cycle with longer doses of Ru(PhEt)(chd)": {"350 °C": {"times as long": [10, 100], "Ru": [1.6, 9.4]}}, "still_changing_in_the_last_cycle": "300 °C", "earlier_cycles_that_did_grow_where_the_last_doesn't,_if_ten_or_more": {"325 °C": 48}, "C left in broken ligands by its first dose": [17], "at_325_°C_where_the_cycles_give_no_growth": {"most_limiting_step": "cyclo[C(CHCH2)CHCHCHCHCH]* → cyclo[C(CHCH2)CHCHCHCHCH](g), in the dose and purge of Ru(PhEt)(chd). Its barrier on the bare face is 4.04 eV. Made ten times faster both ways, it raises the growth a few cycles later from 0.14 to 0.52, the most of 32 tried that pile up no residue. Over the last 20 of 200 more cycles the mean growth is 0.53 with that haste, and 0.14 without."}}, "r²SCAN+rVV10": {"°C": [100, 150, 200, 250, 300, 350], "Ru in a cycle": [0, 0, 0.0067, 0.021], "Ru from the precursor alone, with no sink for its carbon": [0.0054, 0, 0, 0, 0, 0, 0], "Ru from the precursor alone, if its residues can form solids, and its carbon graphite, with no barrier": [0.0054, 0, 0, 0, 0.013], "atoms a nm² in a cycle with longer doses of Ru(PhEt)(chd)": {"400 °C": {"times as long": [10, 100], "Ru": [1.2, 7.4]}}, "still_changing_in_the_last_cycle": "150 °C", "earlier_cycles_that_did_grow_where_the_last_doesn't,_if_ten_or_more": {"175 °C": 14}}, "optB88-vdW": {"outcomes": {"50 to 250 °C": "no growth of Ru, with solid C favoured", "275 to 350 °C": "self-limited growth, with solid C favoured", "375 °C": "growth; the deposit rises steeply with a longer dose of Ru(PhEt)(chd), to several layers", "400 to 650 °C": "self-limited growth"}, "°C": [100, 150, 200, 250, 300, 350], "Ru in a cycle": [0, 0, 0], "Ru from the precursor alone, with no sink for its carbon": [0.012, 0, 0, 0, 0, 0, 0.022], "Ru from the precursor alone, if its residues can form solids, and its carbon graphite, with no barrier": [0.012, 0, 0], "atoms a nm² in a cycle with longer doses of Ru(PhEt)(chd)": {"275 °C, where a longer dose's amounts are still changing": {"times as long": [10, 100], "Ru": [0.47, 1.2]}, "300 °C, where a longer dose's amounts are still changing": {"times as long": [10, 100], "Ru": [0.93]}, "325 °C": {"times as long": [10, 100], "Ru": [2.1, 14]}, "350 °C": {"times as long": [10, 100, 1000], "Ru": [6.1, 26, 230]}, "375 °C": {"times as long": [10, 100], "Ru": [12, 81]}, "400 °C": {"times as long": [10, 100], "Ru": [12, 29]}}, "still_changing_in_the_last_cycle": "100 and 275 to 300 °C", "C left in broken ligands by its first dose": [18], "at_250_°C_where_the_cycles_give_no_growth": {"most_limiting_step": "cyclo[C(CHCH2)CHCHCHCHCH]* → cyclo[C(CHCH2)CHCHCHCHCH](g), in the dose and purge of Ru(PhEt)(chd). Its barrier on the bare face is 3.76 eV. Made ten times faster both ways, it raises the growth a few cycles later from 0.056 to 0.26, the most of 22 tried that pile up no residue. Over the last 20 of 200 more cycles the mean growth is 0.22 with that haste, and 0.045 without."}}, "RPBE": {"outcomes": {"50 to 650 °C": "no growth of Ru"}, "°C": [100, 150, 200, 250, 300, 350], "Ru in a cycle": [0, 0, 0, 0.0066, 0.014], "Ru from the precursor alone, with no sink for its carbon": [0, 0.0083, 0, 0.0066, 0.0095, 0.014, 0.018], "Ru from the precursor alone, if its residues can form solids, and its carbon graphite, with no barrier": [0, 0.0083, 0, 0.0066, 0.0095, 0.014, 0.018], "at_400_°C_where_the_cycles_give_no_growth": {"most_limiting_step": "Ru(PhEt)(chd)* → Ru(cyclo[CH2CHCHCHCHCH])(PhEt)* + H*, in the dose and purge of Ru(PhEt)(chd). Its barrier on the bare face is 0.42 eV. Made ten times faster both ways, it raises the growth a few cycles later from 0.042 to 0.22, the most of 34 tried that pile up no residue. Over the last 20 of 200 more cycles the mean growth is 0.22 with that haste, and 0.042 without."}}, "rev-vdW-DF2, if every adsorbate crowds every other": {"50 °C": "no growth of Ru", "75 to 350 °C": "no growth of Ru, with solid C favoured", "375 to 450 °C": "self-limited growth, with solid C favoured", "475 to 650 °C": "no growth of Ru"}}, "one_simulated_cycle": {"about": "Only the largest amounts are given.", "doses": [{"dose": "Ru(PhEt)(chd)", "gases_given_off_less_taken_up": {"H2(g)": 11, "CO(g)": 2.9, "C6H6(g)": 1.6, "cyclo[C(CHCH2)CHCHCHCHCH](g)": 0.73}, "left_after_its_purge": {"CCHCHC*": 1.2, "CCHC(C)CHC*": 0.89, "CCHC(C)CHCCHC*": 0.89, "C*": 0.2}}, {"dose": "HCOOH", "gases_given_off_less_taken_up": {"HCOOH(g)": -13000000, "H2(g)": 13000000, "CO2(g)": 13000000, "CO(g)": 11000, "H2O(g)": 11000}, "left_after_its_purge": {"O*": 3.0, "C*": 1.3}}]}, "simulated_window_up_to_400_°C": {"r²SCAN+rVV10": "none", "RPBE": "none", "rev-vdW-DF2, if every adsorbate crowds every other": "none", "caveat": "Within rev-vdW-DF2's window, a long dose of the precursor by itself favours solid C. It might go on decomposing on that solid, which the model can't show, so a real window may end far lower.", "solids_within_a_cycle": "The model keeps such atoms on top, for another dose to remove, so a real film may be less pure, or that solid.", "self-limited growth, without the window's other conditions": {"r²SCAN+rVV10": "150 and 400 °C", "RPBE": "none"}}}